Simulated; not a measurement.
{"fragment": "CH3NH2", "formula": "CH5N", "face": "Pt(111)", "about": "Part of a network of reactions for the thermal atomic layer deposition of Pt on itself. The slab was cut from the crystal at rev-vdW-DF2's lattice (a = 3.954 Å), and is 6.8 Å thick, with its lowest 50% of atoms held. In rev-vdW-DF2's tests of this slab with Cl, CO and an adatom, a finer k-mesh than the energies' moved an energy of adsorption by up to 0.02 eV (1.5%), a wider cell (where the site was the same) by 0.03 eV (1.7%), and more held layers by 0.04 eV (2.7%), where the percentages are of those energies' mean size.", "method": "Plane-wave PAW DFT. rev-vdW-DF2 made the structures and vibrations, from starts that learned potentials proposed, and r²SCAN+rVV10, optB88-vdW and RPBE are single points on those structures. optB88-vdW is close kin to rev-vdW-DF2, so their agreement shows little, and RPBE has no dispersion, so it binds large fragments too weakly. A star marks what is adsorbed. Each fragment is alone in its cell on a clean face, where a film that grows is crowded and rough. Energies are electronic, with no zero-point energy unless they say so. The slab is Pt76, with its lowest 38 atoms held, in a cell of 1.29 nm² by 25 Å, with a dipole correction. Its k-mesh is 2×2 shifted for structures and 3×3 shifted for energies, which are extrapolated from a Gaussian smearing of 0.2 eV. Each energy had a search for lower electronic states. rev-vdW-DF2's also tested for a magnet, and the other methods have spin only where it found one. Free molecules and solids were relaxed in rev-vdW-DF2 too, in cells and meshes of their own, and each method has one cutoff for them and the slab. Atoms count as bonded within 1.22 times the sum of their covalent radii plus 0.1 Å, and hollows of different stacking aren't told apart. Wavenumbers are with the slab held still, so by the reduced mass the stretch of a bond to one of its atoms is too low, by up to about half where that atom is much the lighter.", "search": "The learned potential PET-MAD relaxed 40 starts, which were made by docking it at random sites. It then tried 16 changes to the lowest. Another learned potential relaxed 96 more starts. DFT relaxed 2 of the proposed structures.", "known_errors": ["Against 9 binding energies of H, O and small molecules on Ru, Rh and Ir, derived from measurements, the mean absolute error was 0.33 eV (29% of the mean size) in rev-vdW-DF2, 0.49 (43%) in r²SCAN+rVV10, 0.33 (29%) in optB88-vdW and 0.29 (25%) in RPBE. In rev-vdW-DF2, all of them were too strong. RPBE's error is mostly that of NH₃ and two alkanes, which it binds too weakly or not at all. In rev-vdW-DF2, 7 differences between them of over 0.2 eV (0.61 on average) were 25% off, and 100% had the right sign. So rev-vdW-DF2 missed our pass mark (0.2 eV and 25%, with differences under 50% off and 85% right in sign). Trends between faces are barely tested. No measured case had a halogen, a precursor or a large ligand, or was on Mo or a compound.", "A random 75 early fragments were searched again, about three times as hard and from another seed. In rev-vdW-DF2 that found a state over 0.1 eV lower (3% of a mean formation energy) in 6 of them, by at most 0.8 eV. The larger ones among them had had about 50 to 65 starts on PET-MAD, where later ones have 112."], "adsorption_energy_eV": {"reaction": "CH3NH2(g) → CH3NH2*", "rev-vdW-DF2": -1.44, "r²SCAN+rVV10": -1.64, "optB88-vdW": -1.43, "RPBE": -0.65, "range": "0.99 eV, 77% of their mean size (0.21 eV without RPBE)", "signs": "agree"}, "formation_energy_eV": {"reaction": "CH4(g) + NH3(g) → CH3NH2* + H2(g)", "rev-vdW-DF2": -0.4, "r²SCAN+rVV10": -0.49, "optB88-vdW": -0.4, "RPBE": 0.51, "range": "1.00 eV, 222% of their mean size (0.09 eV without RPBE)", "signs": "differ, but only by RPBE's"}, "desorption": {"about": "Whole, by detailed balance with an ideal gas, assuming that every collision sticks with no barrier, on 15 sites a nm². It may react sooner. The adsorbate's atoms vibrate harmonically on a rigid slab, with imaginary modes and those under 50 cm⁻¹ raised to that, which understates the entropy of what is loosely bound.", "°C": [200, 300, 400], "rev-vdW-DF2_zero_point_change_on_adsorbing_eV": 0.1, "free_energy_of_adsorption_at_10_Pa_eV": {"rev-vdW-DF2": [-0.16, 0.09, 0.33], "r²SCAN+rVV10": [-0.36, -0.12, 0.13], "optB88-vdW": [-0.16, 0.09, 0.34], "RPBE": [0.63, 0.87, 1.12]}, "log10_rate_constant_per_s": {"rev-vdW-DF2": [2.5, 4.9, 6.6], "r²SCAN+rVV10": [0.3, 3.1, 5.0], "optB88-vdW": [2.5, 4.9, 6.6], "RPBE": [10.8, 11.8, 12.5], "range": [10.5, 8.7, 7.5], "range_without_RPBE": [2.2, 1.8, 1.6]}}, "in_rev-vdW-DF2": {"bonded": "N to 1 Pt", "bonds_to_the_slab_Å": {"N5–Pt(s)": [2.12]}, "own_bonds_Å": {"C1–H2": 1.1, "C1–H3": 1.1, "C1–H4": 1.1, "C1–N5": 1.48, "N5–H6": 1.03, "N5–H7": 1.03}, "bader_charge_e": 0.29, "bader_charges_e": {"C1": 0.3, "H2": 0.02, "H3": 0.05, "H4": 0.05, "N5": -0.92, "H6": 0.39, "H7": 0.39}, "work_function_eV": {"clean": 5.95, "with_it": 4.96}, "d_band_centre_of_the_bonded_atoms_when_clean_eV": -2.18, "largest_move_of_a_slab_atom_Å": 0.11, "wavenumbers_cm-1": "23 90 98 223 237 395 641 984 985 1022 1181 1283 1394 1433 1435 1570 2938 3020 3040 3322 3385", "structure_Å": "C1 0.00 0.00 3.03; H2 0.13 -0.21 4.10; H3 0.46 0.96 2.77; H4 -1.07 0.05 2.77; N5 0.64 -1.07 2.22; H6 1.64 -1.14 2.44; H7 0.22 -1.98 2.43; Pt(s) 0.56 -0.93 0.11"}, "run_times": ["a search for a fragment's poses with the learned potential PET-MAD (83 atoms): 194 s on 16 vCPUs (AMD EPYC).", "relaxations with a learned potential, and not DFT (83 atoms): 14 s on one shared H100.", "rev-vdW-DF2 relaxation of a slab, 3 runs (76 to 83 atoms): 85 to 369 s each on 16 vCPUs (AMD EPYC, Intel Xeon).", "rev-vdW-DF2 single point on a slab, with a search for lower electronic states, 3 runs (76 to 83 atoms): 26 to 595 s each on 16 vCPUs (AMD EPYC, Intel Xeon).", "r²SCAN+rVV10 single point on a slab, with a search for lower electronic states, 2 runs (76 to 83 atoms): 201 to 332 s each on 16 vCPUs (AMD EPYC).", "optB88-vdW single point on a slab, with a search for lower electronic states, 2 runs (76 to 83 atoms): 92 to 106 s each on 16 vCPUs (AMD EPYC).", "RPBE single point on a slab, with a search for lower electronic states, 2 runs (76 to 83 atoms): 88 to 92 s each on 16 vCPUs (AMD EPYC, Intel Xeon).", "rev-vdW-DF2 force constants of an adsorbate by finite differences in the DFT code, 2 runs (83 atoms): 574 to 651 s each on 16 vCPUs (AMD EPYC)."]}